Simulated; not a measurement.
{"formula": "Ga3AlSb4", "space_group": "P-43m", "property": "orbital make-up of the electronic states", "method": {"name": "r²SCAN+rVV10, with Löwdin's projections of the states", "program": "our DFT code", "known_error": "In our tests on 61 crystals, our DFT code and VASP agreed within 0.05 eV on a centre and 1 point on a share nine times in ten, but another choice of orbitals often changes a share by 10 to 60% of itself, and typically moves a centre by 0.1 eV, or by 0.3 for an early metal's d and 0.7 for a metal's p."}, "notes": ["Our DFT code projects the states on free atoms' orbitals, made orthogonal by Löwdin's method, and our own script averages over energy, so counts and shares are approximate.", "A shell's centre is the mean energy of the middle 80% of its filled states, over all its element's atoms, and its marks are the means around their 10% and 90% points. Its count includes its share of the bonds, so a formally empty shell has one too.", "Energies are from the valence-band top, and states are counted down to −17 eV. A shell may have gaps between its marks, so its centre is a mean and needn't be a level. Weight in a distant band can pull a mark far out, and the centre too.", "The shares of the highest filled and the lowest empty state are means over any states that are degenerate with them. Those within 0.3 eV can differ, since a flatter band nearby can outweigh that state.", "The rest of the states lies in shells that aren't named, such as most elements' outer s, or in no orbital, as between the atoms.", "These states are calculated without spin–orbit coupling, which would split Sb 5p.", "The remaining notes are on the crystal's structure and ground state.", "Without spin–orbit coupling, a narrow gap in r²SCAN+rVV10 of a compound of Sb, Te, Hg or Tl can be too wide as well as too narrow.", "With spin–orbit coupling a gap in r²SCAN+rVV10 is usually too narrow, so it needn't be nearer the real one than the gap without."], "structure": {"cell": {"a": 6.119}, "sites": [["Ga", "3c", 0, 0.5, 0.5], ["Al", "1a", 0, 0, 0], ["Sb", "4e", 0.2507, 0.2507, 0.2507]], "relaxed_in": "r²SCAN+rVV10", "starting_structure": "an ordered model of a disordered alloy, made by putting other elements into a structure from the Materials Project or the Crystallography Open Database and relaxing it with the learned potential PET-OMat"}, "values": {"filled_shells": {"Ga 4s": {"electrons_per_atom": 1.1, "centre_eV": -6.95, "lower_mark_eV": -10.7, "upper_mark_eV": -3.8}, "Ga 4p": {"electrons_per_atom": 2.0, "centre_eV": null, "lower_mark_eV": null, "upper_mark_eV": -1.2}, "Al 3p": {"electrons_per_atom": 1.9, "centre_eV": null, "lower_mark_eV": null, "upper_mark_eV": -1.3}, "Sb 5s": {"electrons_per_atom": 1.4, "centre_eV": -9.63, "lower_mark_eV": -11.0, "upper_mark_eV": -5.6}, "Sb 5p": {"electrons_per_atom": 3.4, "centre_eV": -2.91, "lower_mark_eV": -6.2, "upper_mark_eV": -1.1}}, "shares_within_0.3_eV_of_the_valence_band_top_percent": {"Sb 5p": 77, "Ga 4p": 17, "Al 3p": 4, "the rest": 2}, "shares_within_0.3_eV_of_the_conduction_band_bottom_percent": {"Ga 4s": 35, "Sb 5s": 22, "Sb 5p": 18, "Ga 4p": 14, "Al 3p": 7, "the rest": 5}, "shares_of_the_highest_filled_state_percent": {"Sb 5p": 80, "Ga 4p": 15, "Al 3p": 3, "the rest": 2}, "shares_of_the_lowest_empty_state_percent": {"Ga 4s": 37, "Sb 5s": 25, "Sb 5p": 13, "Ga 4p": 13, "Al 3p": 9, "the rest": 3}}, "ground_state": {"method": "r²SCAN+rVV10", "program": "our DFT code", "energy_above_hull_meV_per_atom": 2, "magnetic_order": "none"}, "notes_on_the_results": {"notes": ["Part of Ga 4p lies far down, among the s bands, which pull its lower mark down to −9.9 eV, and can pull its centre too, which comes out at −3.81 eV, so neither is given as a value.", "Part of Al 3p lies far down, among the s bands, which pull its lower mark down to −10.0 eV, and can pull its centre too, which comes out at −3.89 eV, so neither is given as a value."]}, "run_times": {"this_property": ["Our DFT code, r²SCAN+rVV10 single point with density of states (8 atoms, 5×5×5 k-mesh, 9×9×9 k-mesh for the density of states): 9 s on 16 vCPUs (AMD EPYC)."]}}